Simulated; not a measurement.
{"property": "adsorption energy", "adsorbate": "NO", "adsorbate_name": "nitric oxide", "adsorbate_formula": "NO", "surface": "α-cristobalite SiO₂(101) with 4.9 single silanols per nm²", "series": ["Adsorption of light diatomic gases on α-cristobalite SiO₂(101) with 4.9 single silanols per nm², changing the molecule", "Adsorption of NO on hydroxylated crystalline oxides, changing the oxide", "Adsorption of NO on hydroxylated SiO₂, changing its form and face", "Adsorption of NO on the metals, nitrides and oxides that meet in selective deposition, changing the surface", "Adsorption of NO on α-cristobalite SiO₂(101), changing how the surface is ended"], "definition": "The energy of the slab with one adsorbate, less those of the relaxed clean slab and the free adsorbate, so that a negative one means binding. It has no zero-point, thermal or spin–orbit term.", "method": "Plane-wave PAW DFT, with a dipole correction and Gaussian smearing of 0.01 eV, extrapolated to none. r²SCAN+rVV10 relaxed the slabs at a cutoff of 570 eV with the Γ point. rev-vdW-DF2, RPBE-D3, HSE06-D3 and ωB97M-V are self-consistent single points on those structures, at 510 eV (570 for ωB97M-V). D3 is the dftd3 library's, with zero damping for RPBE and Becke–Johnson damping for HSE06. The free adsorbate is in a box, at Γ. The DFT code's cutoffs are the middle of a smooth edge, and its single points have its search for lower electronic states. Its runs with the adsorbate are spin-polarised, with the total moment held.", "slab": "The slab was cut from the bulk crystal, with two sheets of tetrahedra. Its lowest layers are held at the bulk's places, and their cut bonds are capped with H. Its top was annealed with the learned potential PET-MAD-S 1.6, and r²SCAN+rVV10 then chose among several forms. Its cell has 64 O, 32 Si and 16 H, and one adsorbate on one side, which is 0.61 per nm².", "search": "The learned potential PET-MAD with D3 proposed poses from 80 starts and 24 further moves. DFT took a few steps in 11 trials, and went on to relax 5. The search was for the whole molecule, and didn't look for its reactions, whose products may lie much lower. Starts were put in contact, so a barrier may lie between the gas and a structure here.", "known_errors": "Against 14 measured energies of small molecules on hydroxylated silica, r²SCAN+rVV10 failed our check. It missed them by 0.51 eV on average (95% of their mean), mostly binding too strongly, and changes between like cases by 0.30 eV (326%). The other methods' errors in the energies were 83% in rev-vdW-DF2, 78% in RPBE-D3, 101% in HSE06-D3 and 93% in ωB97M-V. All but one of those cases set a powder against the best site of a small patch of glass, which has deep hollows and strained Si. They leave out additions across a Si–O bond, by a rule made after the first results. On quartz, the one crystal, r²SCAN+rVV10's error was 5%. None of those adsorbates was a radical or a reactive fragment. In 76 adsorptions of molecules on silicon and, less often, its oxide and nitride, mostly weak ones, the mean differences from our values corrected to CCSD(T) were 8% (0.05 eV) for r²SCAN+rVV10, 10% for rev-vdW-DF2, 12% for ωB97M-V, 15% for RPBE-D3 and 17% for HSE06-D3. In 70 random cases, two searches that were at least as thorough as this one differed by over 0.05 eV in five (by up to 1.2 eV, or about 50%), and in a sixth only one of them found a minimum with the molecule whole. So a lower structure is missed in a few per cent or more. In 25 cases, 1.3 to 2 times the area moved the energy by 0.02 eV on average (1%), and 0.19 at most. In 27 cases on nine crystalline faces, a slab half as thick again moved it by 0.01 eV on average (1%) and 0.08 at most, but on rutile TiO₂(110) the thickness moved it by up to 0.3 eV (12%).", "adsorption_energy_eV": {"r²SCAN+rVV10": -0.21, "rev-vdW-DF2": -0.18, "RPBE-D3": -0.15, "HSE06-D3": -0.19, "ωB97M-V": -0.19}, "agreement": "The 5 functionals agree on the sign. They span 0.06 eV, or 29% of r²SCAN+rVV10's value.", "in_r²SCAN+rVV10": {"geometry": {"about": "A bond here is a distance within 0.4 Å of the sum of two covalent radii, or 0.3 Å with H.", "binding": "No atom of it is within bonding distance of the surface. It accepts 1 hydrogen bond.", "hydrogen_bonds_ang": [{"surface O–H···N": 2.22}], "height_of_its_lowest_O_over_the_outermost_O_ang": 0.91, "its_most_changed_bonds_free_and_adsorbed_ang": {"N–O": [[1.146, 1.144]]}, "largest_move_in_the_slab_but_for_H_ang": {"O": 0.13}, "shortest_distance_to_its_periodic_images_ang": 11.99}, "parts_of_the_energy_eV": {"straining_the_slab": 0.02, "straining_the_adsorbate": 0.0, "joining_the_two_in_those_shapes": -0.23}, "rVV10's_term_within_the_whole_eV": -0.09, "bader_charges_e": {"net_on_the_adsorbate's_atoms": 0.01, "at_its_closest_bonds_before_and_after": {"surface H (which had bonds to 1 O)": [0.62, 0.62], "adsorbate N": [0.45, 0.44]}}, "dipole_of_the_free_adsorbate_debye": 0.18, "shift_of_the_vacuum_level_on_adsorption_eV": -0.1, "moments_muB": {"free_adsorbate": 1.0, "clean_slab": 0.0, "slab_with_the_adsorbate": 1.0, "of_which_on_the_adsorbate_by_hirshfeld": 0.97}, "vibrations": {"about": "Harmonic and unscaled. The slab is fixed. Modes against the surface are rough, and those under 100 cm⁻¹ aren't listed.", "free_per_cm": [1957], "adsorbed_per_cm": [1964, 122], "change_of_zero_point_energy_on_adsorption_eV": 0.02}, "other_relaxed_structures": [{"binding": "No atom of it is within bonding distance of the surface, and it has no ordinary hydrogen bond.", "energy_from_the_same_zero_eV": -0.17}], "structure": {"about": "In Å, from the slab's nearest atom, with z along the outward normal.", "cell_ang": [[12.857, 0.0, 0.0], [-2.052, 12.692, 0.0], [0.0, 0.0, 25.0]], "adsorbate": ["N 2.03 -0.07 0.89", "O 2.91 0.50 0.45"], "nearest_atoms_of_the_slab": ["H 0.00 0.00 0.00", "O -0.69 0.52 -0.43", "O 3.04 -2.72 -0.47", "O 4.66 -1.02 -1.80", "O 2.07 -1.15 -2.24", "O 0.93 2.18 -1.79", "Si 3.39 -2.02 -1.89", "H 0.70 -3.02 -0.42", "O 3.46 2.32 -2.48", "Si -0.34 1.19 -1.87", "O 5.24 3.37 -0.78"]}}, "orbital_levels_from_the_vacuum_eV": {"about": "A thin slab's edges differ from a thick crystal's, and may be those of either face. An empty level within 1.2 eV of the vacuum is left out.", "r²SCAN+rVV10": {"clean_slab_over_the_whole_zone": {"highest_filled": -8.31, "lowest_empty": -1.59}, "free_adsorbate": {"highest_filled": -4.91, "lowest_empty": -3.91}, "with_the_adsorbate_on_the_mesh": {"highest_filled": -5.35, "lowest_empty": -4.29, "shares_of_those_on_the_adsorbate": [0.95, 0.97]}}, "HSE06": {"clean_slab_over_the_whole_zone": {"highest_filled": -9.17, "lowest_empty": -1.4}, "free_adsorbate": {"highest_filled": -5.95, "lowest_empty": -3.13}, "with_the_adsorbate_on_the_mesh": {"highest_filled": -6.34, "lowest_empty": -3.46, "shares_of_those_on_the_adsorbate": [0.95, 0.96]}}}, "runs_below": "They are those on the slab with its adsorbate, and any that ran out of memory. The references' had like inputs, and are left out with their warnings. The first steps were stopped after six on purpose, which the DFT code can call a failure.", "run_times": ["search for poses with the learned potential PET-MAD-S 1.6.0 and D3 (114 atoms): 633 s on 16 vCPUs (Intel Xeon).", "r²SCAN+rVV10 first steps from several poses in the DFT code, 3 runs (114 atoms): 452 to 893 s each on 8 vCPUs (AMD EPYC).", "r²SCAN+rVV10 relaxation, 5 runs (114 atoms): 284 to 381 s each on 8 vCPUs (AMD EPYC).", "r²SCAN+rVV10 forces at displaced structures, for vibrations, in the DFT code (114 atoms): 1,184 s on 8 vCPUs (AMD EPYC).", "r²SCAN+rVV10 single point, 3 runs (114 atoms): 273 to 482 s each on 8 vCPUs (AMD EPYC).", "rev-vdW-DF2 and RPBE single points (114 atoms): 316 s on 8 vCPUs (AMD EPYC).", "HSE06 single point (114 atoms): 32 s on one H200.", "ωB97M-V single point (114 atoms): 99 s on one H200."]}